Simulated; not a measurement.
{"material": "amorphous Si₆₀C₂₇N₁₃ at 2.200 g/cm³", "nominal_atomic_percent": {"C": 27.0, "N": 13.0, "Si": 60.0}, "how_its_cells_were_made": "Learned potentials (NEPs) cooled 6 melts of about 100 atoms (starting temperature 3100 to 3400 K) at 7.4 to 120 K/ps, at the stated density. Of several coolings of each, the amorphous one of lowest energy was annealed by the learned potential PET-MAD. The amorphous ones were 1 from NEP89 and 5 from the NEP fitted to PBEsol. VASP, in r²SCAN+rVV10 without spin, then relaxed each glass's atoms at 0 K. Springs hindered gas molecules from forming while it was hot. The density is an input. So fast a quench leaves far more dangling bonds than a real film has, and the composition may really crystallise or unmix.", "remarks": ["Some of these results are doubtful; see the notes after them."], "cell": "Number 1 of 3. One cell's values scatter about the glass's.", "atoms_in_the_cell": {"C": 27, "N": 14, "Si": 60}, "structure": {"method": "A learned potential's quench, last relaxed in r²SCAN+rVV10 by our DFT code.", "cubic_cell_side_angstrom": 11.852, "positions_angstrom": {"C": [[11.32, 4.8, 5.88], [7.24, 11.52, 9.24], [3.03, 8.34, 11.62], [10.61, 2.82, 10.47], [2.36, 11.42, 11.39], [8.83, 6.41, 4.55], [11.06, 7.77, 6.26], [9.44, 0.54, 4.2], [10.49, 10.58, 2.12], [11.55, 5.99, 10.99], [5.62, 0.14, 0.72], [11.7, 4.57, 3.25], [10.25, 5.5, 8.52], [8.21, 4.22, 6.68], [9.84, 8.31, 9.4], [0.88, 3.68, 0.58], [0.46, 9.06, 10.13], [10.62, 10.6, 7.58], [5.64, 3.31, 0.52], [8.93, 9.51, 4.82], [9.16, 3.52, 3.85], [7.58, 2.25, 2.23], [10.13, 11.39, 10.8], [1.77, 6.57, 4.75], [11.23, 7.71, 3.26], [10.66, 1.71, 1.64], [1.41, 4.08, 9.44]], "N": [[10.44, 8.61, 0.41], [2.84, 1.57, 8.98], [7.43, 10.83, 2.71], [7.22, 5.24, 2.25], [8.21, 1.33, 11.51], [8.36, 7.19, 7.41], [5.68, 9.02, 0.92], [0.94, 6.61, 8.03], [7.39, 9.82, 6.93], [9.75, 4.29, 1.1], [3.75, 7.73, 2.68], [1.18, 9.17, 1.34], [8.04, 10.34, 0.08], [1.53, 6.41, 1.66]], "Si": [[8.61, 5.26, 9.61], [2.41, 7.89, 1.45], [10.14, 4.23, 7.19], [10.02, 7.93, 4.62], [4.21, 3.19, 11.16], [4.5, 3.03, 2.19], [5.41, 7.64, 1.97], [6.81, 1.75, 0.64], [10.19, 4.95, 4.33], [8.4, 3.99, 2.21], [9.1, 10.74, 3.39], [4.36, 11.51, 11.13], [11.81, 9.24, 7.06], [7.03, 9.3, 5.31], [1.19, 5.49, 0.23], [8.23, 11.61, 10.73], [3.43, 7.05, 4.3], [2.07, 0.36, 1.29], [2.57, 3.17, 8.19], [4.52, 1.42, 9.55], [8.97, 10.54, 6.48], [7.96, 3.1, 5.23], [0.54, 6.38, 6.22], [7.22, 6.56, 3.4], [9.75, 10.21, 0.41], [10.06, 7.23, 7.81], [7.83, 3.27, 8.38], [8.04, 7.66, 9.11], [5.8, 7.03, 5.23], [10.07, 4.62, 11.26], [1.65, 9.62, 11.52], [0.17, 5.49, 9.19], [11.27, 0.59, 7.37], [10.98, 7.81, 10.83], [5.76, 5.03, 1.34], [1.45, 8.2, 8.7], [7.83, 6.05, 6.21], [10.71, 10.09, 9.49], [11.28, 3.54, 1.74], [2.87, 5.08, 10.41], [8.18, 0.76, 5.59], [6.72, 10.48, 1.16], [11.24, 1.1, 4.81], [3.47, 7.48, 9.97], [11.66, 0.25, 2.4], [7.11, 9.88, 8.6], [0.43, 3.49, 4.79], [10.09, 2.36, 8.61], [6.52, 1.14, 8.21], [0.62, 6.33, 3.19], [6.33, 11.42, 3.99], [9.98, 1.43, 11.61], [4.49, 0.45, 2.25], [0.61, 2.9, 10.7], [6.35, 2.29, 3.67], [1.66, 0.85, 10.06], [11.37, 8.9, 1.93], [2.44, 2.67, 0.9], [4.67, 9.14, 11.31], [9.28, 1.83, 2.94]]}}, "density": {"method": "It's an input.", "g_per_cm3": 2.2}, "pressure": {"method": "The static pressure at that density, in r²SCAN+rVV10 by our DFT code.", "known_error": "It was within 1.5 GPa of VASP's in 19 films. It depends on the quench, and isn't a prediction of a deposited film's stress.", "gpa": -6.7}, "thermal_conductivity": {"method": "Calculated by the harmonic theory of Allen and Feldman, in r²SCAN+rVV10 without spin, by our plane-wave PAW DFT code. That relaxed the cell's atoms again at its volume, to 0.003 eV/Å, and found its force constants by perturbation theory, at 500 eV and the k-point (¼, ¼, ¼). They were interpolated to 4×4×4 wavevectors. The long-ranged forces of the Born charges are left out in this cell, where the filled and empty levels at that k-point, which may be a defect's, lie within 0.5 eV, and the levels there are smeared by 0.05 eV. A mode's diffusivity sums its couplings to the others by the heat flux, and we gave that sum's delta function a Gaussian's standard deviation of 1.4 meV, which is four spacings of the lower half of the modes. The modes have Bose–Einstein statistics, and the structure is frozen at every temperature. Anharmonicity, the long free paths of sound waves, any electrons' heat and a film's interfaces are left out.", "known_error": "It failed its check, and can read far too low. For 17 films of silicon nitride, silicon and carbon at room temperature, it gave a median 0.7 of the measured value, and 0.4 to 1.0 for eight in ten. It told them apart no better than one constant does. Hydrogenated silicon came out at a third of the measured value, and a bulk diamond-like carbon at under a tenth. Three carbon films read 0.8 to 1.5 at room temperature, and 0.4 to 0.9 at 100 K.", "cautions": ["Some of these results are doubtful; see the notes after them."], "at_300_k_w_per_m_k": 0.735, "along_x_y_and_z_at_300_k_w_per_m_k": [0.607, 0.845, 0.752], "by_temperature_w_per_m_k": {"100 K": 0.36, "150 K": 0.52, "200 K": 0.623, "250 K": 0.69, "300 K": 0.735, "400 K": 0.788, "500 K": 0.817, "600 K": 0.833}, "notes_on_the_results": {"cautions": ["In this cell, halving or doubling the Gaussian changes the value at 100 K by 14%."]}}, "notes_on_the_results": {"remarks": ["At this density 3 of the 6 melts ended with a large hole, or with no network that runs through the cell in all three directions, and are left out.", "The cells that count have small voids, as 4% of their volume lies over 2.5 Å from any atom."]}, "run_times": ["r²SCAN+rVV10 relaxation, perturbation theory and Allen–Feldman sums in our DFT code (101 atoms): 633 s on 16 vCPUs (AMD EPYC)."]}